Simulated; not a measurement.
{"formula": "Cu2ZnGeSe2S2", "space_group": "Pmn2_1", "property": "point defect", "of": {"defect": "Li on Zn's site"}, "method": {"name": "r²SCAN supercell at one k-point, searched from several starting structures in PBEsol, corrected for its size, and set against HSE06's band edges", "program": "VASP 6.6.1, with our DFT code for the band edges and the permittivity, and pydefect 0.10.1 for the correction", "known_error": "Twenty-four acceptors' levels were 0.26 eV from measured ones on average, and mostly too deep; formation energies were 0.5 eV off for Schottky and Frenkel pairs, nearly all in halides, and a like calculation of neutral oxygen vacancies was 0.8 eV off."}, "notes": ["Charges from +1 to −1 were calculated, in a supercell of 64 atoms whose images lie 12.0 Å apart. There, at one mean-value k-point, away from Γ, VASP relaxed eight defect structures with PBEsol, and then, with r²SCAN, the best at each charge that the defect held. A relaxation stops, often at its first step in the second functional, once it is predicted to gain under 4 meV more in the first or 8 meV in the second, and that gain is counted. One that runs out of steps may have up to 50 meV left. The size correction (after Kumagai and Oba) uses a static permittivity of 10.4 to 11.2 by axis.", "Only the nearest neighbours are listed, so longer bonds may be left out.", "The remaining notes are on the crystal's structure and ground state.", "r²SCAN puts Cu's and Ag's filled d levels too high, so such a compound's gap is typically 0.6 to 1.1 eV too narrow, and can close."], "caution": "The crystal's structure or ground state is in some doubt; see the notes after the results.", "structure": {"cell": {"a": 7.672, "b": 6.646, "c": 6.309}, "sites": [["Cu", "4b", 0.249, 0.1895, 0], ["Zn", "2a", 0, 0.3541, 0.485], ["Ge", "2a", 0, 0.6616, 0.9889], ["Se", "4b", 0.2479, 0.8385, 0.1195], ["S", "2a", 0, 0.3431, 0.1126], ["S", "2a", 0, 0.6768, 0.6288]], "relaxed_in": "r²SCAN", "starting_structure": "a calculated one from the Materials Project"}, "values": {"host_band_gap_eV": 1.45, "stable_charges": [0, -1], "transition_levels": [{"charges": "0/-1", "above_valence_band_eV": 0.06, "below_conduction_band_eV": 1.4, "kind": "shallow acceptor"}], "formation_energy_with_fermi_level_at_valence_band_top_eV": {"0": 0.71, "-1": 0.77}, "formation_energy_with_fermi_level_in_mid_gap_eV": 0.05, "growth_for_these_energies": {"favours_the_defect": "most", "chemical_potentials_from_elements_at_0_K_eV": {"Li": -2.11, "Zn": -1.25}, "in_equilibrium_with": ["the phases into which the crystal would decompose, in its place", "elemental Ge", "solid GeSe₂ from the Materials Project", "solid ZnS from the Materials Project", "solid Cu₅Ge₂Se₇ (structure by analogy)", "solid Cu₂ZnGeS₄ from our own calculations", "solid Li₂ZnGeS₄"]}}, "ground_state": {"method": "r²SCAN", "program": "our DFT code", "energy_above_hull_meV_per_atom": 7, "magnetic_order": "none"}, "notes_on_the_results": {"notes": ["Aligned by the mean electrostatic potential, HSE06's valence-band top lies 0.63 eV below r²SCAN's, and its conduction-band bottom 0.19 eV above r²SCAN's, whose gap is 0.64 eV with the supercell's settings. Unless it is said below, a deep level stays put while those edges move, so its depth changes by that edge's shift.", "The level (0/−1) is shallow: no deeper state of its hole was found by a search that began in PBEsol, and a hydrogen-like model with a calculated band mass of 0.5 free-electron masses binds it by roughly 0.057 eV.", "At a charge of −1, it has 2 S at 2.38 Å and 2 Se at 2.52 Å, where Zn had 2 S at 2.34 Å and 2 Se at 2.47 Å.", "These energies put the crystal 7 meV per atom above its competing phases of other formulas, which is within the functional's error, so it is taken as level with them, which narrows the chemical potentials' range or fixes them.", "With the Fermi level less than 0.68 eV below the conduction-band bottom its energy is below zero, so it would form until it had pushed the Fermi level back.", "The remaining notes are on the crystal's structure and ground state.", "Learned potentials relaxed some other structures of this formula and put them higher, and DFT didn't calculate them, so one may still be lower."]}, "run_times": {"this_property": ["Our DFT code, r²SCAN single point (16 atoms, 36 k-points): 24 s on 4 vCPUs (Intel Xeon Platinum 8488C).", "Our DFT code, HSE06 single point (16 atoms, 54 k-points): 2.1 min on 16 vCPUs (Intel Xeon).", "Our DFT code, r²SCAN single point with band energies (16 atoms, 64 k-points, bands at 4 k-points): 47 s on 4 vCPUs (Intel Xeon Platinum 8259CL).", "Our DFT code, r²SCAN DFPT Γ-point phonons, permittivity and Born charges with their ground state (16 atoms, 120 k-points, further k-points of its own for the field's response): 3.0 min on 16 vCPUs (AMD EPYC).", "pydefect, finite-size charge corrections, 7 runs: 2 to 3 s each on 4 vCPUs (AMD EPYC), summing to 20 s.", "Its runs, timed or not, include those on the perfect crystal, and any on an element, but not those behind its hull of competing phases."]}}